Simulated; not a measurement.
{"formula": "NaUO2F2", "space_group": "P2_1/c", "property": "Bader charges", "method": {"name": "r²SCAN+U (U = 1 eV on uranium), with Bader's analysis of the density", "program": "our DFT code", "known_error": "In our tests on over 100 crystals, our DFT code's and VASP's mean charges of an element differed by 0.01 e in the median, and by about 0.3 e at most, in perchlorates, where our DFT code's match a calculation with all the electrons."}, "notes": ["A Bader charge is not an oxidation state: in a salt it's usually smaller, and in an alloy it also counts how the atoms share the space.", "Our own script averages the atoms' charges, and gives any maximum of the density on a bond between two like atoms of a non-metal or metalloid to those atoms.", "The values leave out spin–orbit coupling.", "The remaining notes are on the crystal's structure and ground state.", "The ground state's moments on uranium are the spins alone, without the orbital moments that spin–orbit coupling brings. The real moments on uranium, and their order, may be quite different, or they may vanish.", "In our tests on UO₂, CeO₂ and CeF₃, the gap in r²SCAN+U was about 1 to 3 eV too narrow (against the measured gaps in Chen and Kaltsoyannis, J. Phys. Chem. C 126, 11426, 2022; Lukens et al., Chemical Science, 2023; and Itoh et al., Journal of Luminescence, 2009).", "With spin–orbit coupling a gap in r²SCAN+U is usually too narrow, so it needn't be nearer the real one than the gap without.", "r²SCAN+U can choose the wrong magnetic order, or give one to a crystal that really has none."], "values": {"mean_charges_e": {"Na": 0.91, "U": 2.96, "O": -1.17, "F": -0.76}, "mean_basin_volumes_Å3": {"Na": 8.5, "U": 15.6, "O": 16.3, "F": 16.9}}, "structure": {"cell": {"a": 8.136, "b": 5.701, "c": 7.957, "beta": 100.6}, "sites": [["Na", "4e", 0.1625, 0.2365, 0.3525], ["U", "4e", 0.3334, 0.7405, 0.187], ["O", "4e", 0.3176, 0.6264, 0.9316], ["O", "4e", 0.4371, 0.0771, 0.7972], ["F", "4e", 0.0939, 0.5681, 0.1869], ["F", "4e", 0.1917, 0.0534, 0.0957]], "relaxed_in": "r²SCAN+U (U = 1 eV on uranium)", "starting_structure": "a guess, made by putting other elements into another crystal's structure, and relaxing or resizing it with learned potentials"}, "ground_state": {"method": "r²SCAN+U", "program": "our DFT code", "energy_above_hull_meV_per_atom": 7, "magnetic_order": "antiferromagnetic"}, "run_times": {"this_property": ["Our DFT code, r²SCAN+U single point with Bader charges (24 atoms, 120 k-points, spin-polarised): 71 s on 16 vCPUs (AMD EPYC)."]}}